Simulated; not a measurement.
{"formula": "Mg2Ir3Ge2", "space_group": "R-3m", "property": "Bader charges", "method": {"name": "r²SCAN, with Bader's analysis of the density", "program": "our DFT code", "known_error": "In our tests on over 100 crystals, our DFT code's and VASP's mean charges of an element differed by 0.01 e in the median, and by about 0.3 e at most, in perchlorates, where our DFT code's match a calculation with all the electrons."}, "notes": ["Sites are numbered by element in the order of the structure's list, and are given only where an element's atoms differ by 0.05 e or more.", "A Bader charge is not an oxidation state: in a salt it's usually smaller, and in an alloy it also counts how the atoms share the space.", "Our own script averages the atoms' charges, and gives any maximum of the density on a bond between two like atoms of a non-metal or metalloid to those atoms.", "Electrons between the atoms, as in an electride, count as an atom's unless the density has a maximum there.", "The values leave out spin–orbit coupling."], "values": {"mean_charges_e": {"Mg": 1.59, "Ir": -1.33, "Ge": 0.41}, "charges_of_unlike_sites_e": {"Ir1": -0.61, "Ir2": -1.69}, "mean_basin_volumes_Å3": {"Mg": 5.9, "Ir": 23.3, "Ge": 14.6}}, "structure": {"cell": {"a": 4.284, "c": 20.906}, "sites": [["Mg", "6c", 0, 0, 0.1309], ["Ir", "3a", 0, 0, 0], ["Ir", "6c", 0, 0, 0.2644], ["Ge", "6c", 0, 0, 0.391]], "relaxed_in": "r²SCAN", "starting_structure": "a calculated one from the Alexandria database"}, "ground_state": {"method": "r²SCAN", "program": "our DFT code", "energy_above_hull_meV_per_atom": 56, "magnetic_order": "none"}, "run_times": {"this_property": ["Our DFT code, r²SCAN single point with Bader charges (7 atoms, 864 k-points): 18 s on 4 vCPUs (AMD EPYC)."]}}